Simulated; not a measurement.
{"formula": "Rb2WO4", "space_group": "C2/m", "property": "effective masses", "method": {"name": "r²SCAN without spin–orbit coupling or phonons, as the bare bands' conductivity masses, averaged over each edge's carriers at 300 K", "program": "The DFT code and BoltzTraP2 26.3.1", "known_error": "We have no test on bands as narrow as its holes', whose masses depend strongly on the functional, and whose real carriers often hop as small polarons, while in our tests the electrons' masses of 12 semiconductors were 8% off HSE06's."}, "notes": ["A carrier's mass is the harmonic mean over directions.", "The distance to the next band is the least at one k-point, among the states within 0.1 eV of the edge.", "A density-of-states mass gives the effective density of states at 300 K, and can lie under the conductivity mass where a band isn't parabolic.", "Coordinates of k are in the reciprocal axes of the conventional cell.", "The remaining notes are on the crystal's structure and ground state.", "In a wide-gap oxide of Ti, V, Nb, Ta, Mo or W, the gap in r²SCAN is typically 0 to 15% below the measured edge of absorption, by our tests."], "structure": {"cell": {"a": 12.874, "b": 6.27, "c": 7.874, "beta": 115.82}, "sites": [["Rb", "4i", 0.0104, 0, 0.2368], ["Rb", "4i", 0.3444, 0, 0.2553], ["W", "4i", 0.3257, 0, 0.7774], ["O", "4i", 0.1746, 0, 0.6258], ["O", "4i", 0.4097, 0, 0.6472], ["O", "8j", 0.1421, 0.2681, 0.0782]], "relaxed_in": "r²SCAN", "starting_structure": "a measured one from the Crystallography Open Database"}, "values": {"electron_mass_mₑ": 0.56, "electron_masses_by_direction_mₑ": {"along b": 0.5, "at 4° from the normal to the bc plane": 0.55, "at 4° from c": 0.65}, "electron_density_of_states_mass_mₑ": 0.55, "effective_density_of_conduction_states_at_300_K_per_cm3": 1e+19, "conduction_bottom_at": "Γ", "distance_to_the_next_conduction_band_eV": 0.37, "hole_mass_mₑ": 6.6, "hole_masses_by_direction_mₑ": {"at 20° from [101]": 4.6, "at 9° from [10−1]": 6.7, "along b": 11}, "hole_density_of_states_mass_mₑ": 5.2, "effective_density_of_valence_states_at_300_K_per_cm3": 3e+20, "valence_top_at": "zone-boundary point k = (1, 0, −0.5)", "distance_to_the_next_valence_band_eV": 0.07}, "ground_state": {"method": "r²SCAN", "program": "dft", "energy_above_hull_meV_per_atom": 0, "magnetic_order": "none"}, "run_times": {"this_property": ["r²SCAN single point with band energies, 5 runs (14 atoms, 36 k-points): from 8 s (bands at 59 k-points) to 13 s (bands at 320 k-points) on 16 vCPUs (AMD EPYC), summing to 59 s.", "BoltzTraP2, band interpolation and Boltzmann transport (14 atoms, 9 bands, 419 irreducible k-points): 7 s on 4 vCPUs (AMD EPYC).", "Together these used 16 vCPU-minutes."]}}